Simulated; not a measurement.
{"formula": "La2MgGa2", "space_group": "P4/mbm", "property": "relaxed structure and formation energy", "method": {"name": "r²SCAN", "program": "dft", "known_error": "On alloys and other crystals with few anions or none in our tests, it missed measured formation enthalpies by 0.05 eV per atom and volumes by 1.5% on average. Its competing phases and elements may have used any of our builds. Put on one zero, their energies agreed within 0.13 meV per atom in nine of ten, but about one magnetic run in fifty ended in another state."}, "notes": ["A learned potential took the relaxation's first steps, and DFT finished it. No distortion of lower symmetry was looked for, except any that an order of spins or orbitals brings, so the crystal may be unstable against one.", "The hull is built from a list of measured and predicted phases of these elements, in the same method. Most of those were relaxed by a learned potential and then loosely by DFT, which in a few left the potential's cell as it was.", "The states at the Fermi level are averaged over about 0.1 eV.", "The formation energy is relative to double hcp La, hcp Mg and α-Ga.", "Our list of phases has no other structure of this formula, so none was compared."], "values": {"formation_energy_eV_per_atom": -0.55, "energy_above_hull_meV_per_atom": 55, "cohesive_energy_eV_per_atom": 3.6, "band_gap_eV": 0.0, "states_at_fermi_level_per_eV_per_atom": 1.16, "unenhanced_sommerfeld_coefficient_mJ_per_K2_per_mol_of_atoms": 2.74, "density_g_per_cm3": 5.41, "volume_Å3_per_atom": 27.09, "magnetic_order": "none", "dimensions_of_bonding": 3, "is_polar": false, "nearest_neighbours_Å": {"Ga–Ga": 2.66, "Mg–Ga": 3.03, "La–Ga": 3.19}, "neighbours": {"La": "6 Ga (2 at 3.19 and 4 at 3.26 Å), 4 Mg at 3.65 Å and 5 La (1 at 3.76 and 4 at 4.00 Å)", "Mg": "4 Ga at 3.03 Å and 8 La at 3.65 Å [cuboctahedron]", "Ga": "1 Ga at 2.66 Å, 2 Mg at 3.03 Å and 6 La (2 at 3.19 and 4 at 3.26 Å)"}, "lowest_mixture_of_other_formulas": [{"formula": "LaMgGa", "space_group": "P-62m", "share_of_atoms": 0.6, "formation_energy_eV_per_atom": -0.548, "structure_is_from": "the Materials Project"}, {"formula": "LaGa", "space_group": "Cmcm", "share_of_atoms": 0.4, "formation_energy_eV_per_atom": -0.69, "structure_is_from": "the Materials Project"}], "energy_above_that_mixture_meV_per_atom": 55}, "structure": {"cell": {"a": 7.65, "c": 4.629}, "sites": [["La", "4g", 0.1737, 0.6737, 0], ["Mg", "2b", 0, 0, 0.5], ["Ga", "4h", 0.3772, 0.8772, 0.5]], "relaxed_in": "r²SCAN", "before_relaxation": {"source": "a calculated one from the Alexandria database", "space_group": "P4/mbm", "cell": {"a": 7.683, "c": 4.588}, "sites": [["La", "4g", 0.1734, 0.6734, 0], ["Mg", "2b", 0, 0, 0.5], ["Ga", "4h", 0.3763, 0.8763, 0.5]]}}, "notes_on_the_results": {"notes": ["The relaxed crystal is itself among the listed phases, one built by analogy with a form of Y₂MgGa₂.", "No lower state came from starting with parallel or opposed spins. The first, coarse run had moments, which died in the relaxation."]}, "run_times": {"relaxation_and_ground_state": ["The learned potential PET-MAD, first guess at the structure, which DFT may not use (10 atoms): 13 s on 4 vCPUs (AMD EPYC).", "r²SCAN single point, 8 runs (10 atoms): from 9 s (128 k-points, light settings) to 44 s (128 k-points, spin-polarised, light settings) on 4 vCPUs (AMD EPYC), summing to 3.4 min.", "r²SCAN single point, 3 runs (20 atoms, 64 k-points, spin-polarised, light settings): 14 to 15 s each on 16 vCPUs (AMD EPYC), summing to 44 s.", "r²SCAN relaxation, 2 runs (10 atoms, 160 k-points, spin-polarised, 7 steps): 27 to 28 s each on 16 vCPUs (AMD EPYC).", "r²SCAN single point with band energies (10 atoms, 160 k-points, bands at 90 k-points): 12 s on 16 vCPUs (AMD EPYC).", "Together these used 44 vCPU-minutes."]}}